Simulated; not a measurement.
{"formula": "Mg2IrAu", "space_group": "I4/mmm", "property": "Bader charges", "method": {"name": "r²SCAN, with Bader's analysis of the density", "program": "our DFT code", "known_error": "In our tests on over 100 crystals, our DFT code's and VASP's mean charges of an element differed by 0.01 e in the median, and by about 0.3 e at most, in perchlorates, where our DFT code's match a calculation with all the electrons."}, "notes": ["A Bader charge is not an oxidation state: in a salt it's usually smaller, and in an alloy it also counts how the atoms share the space.", "Our own script averages the atoms' charges, and gives any maximum of the density on a bond between two like atoms of a non-metal or metalloid to those atoms.", "Electrons between the atoms, as in an electride, count as an atom's unless the density has a maximum there.", "The values leave out spin–orbit coupling."], "values": {"mean_charges_e": {"Mg": 1.62, "Ir": -1.81, "Au": -1.42}, "mean_basin_volumes_Å3": {"Mg": 5.2, "Ir": 27.5, "Au": 25.4}}, "structure": {"cell": {"a": 4.236, "c": 7.05}, "sites": [["Mg", "4d", 0, 0.5, 0.25], ["Ir", "2a", 0, 0, 0], ["Au", "2b", 0, 0, 0.5]], "relaxed_in": "r²SCAN", "starting_structure": "a calculated one from the Alexandria database"}, "ground_state": {"method": "r²SCAN", "program": "our DFT code", "energy_above_hull_meV_per_atom": 36, "magnetic_order": "none"}, "notes_on_the_results": {"notes": ["The remaining notes are on the crystal's structure and ground state.", "The crystal lies 36 meV per atom above another structure of this formula, one from Alexandria in space group P4/mmm."]}, "run_times": {"this_property": ["Our DFT code, r²SCAN single point with Bader charges (4 atoms, 3,456 k-points): 26 s on 4 vCPUs (Intel Xeon)."]}}